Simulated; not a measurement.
{"formula": "FeAs2O6", "space_group": "C2/m", "property": "electronic permittivity and Born charges", "method": {"name": "HSE06 perturbation theory, with the ions held, on the structure from r²SCAN+U (U = 2.5 eV on Fe), in its magnetic order", "program": "dft", "known_error": "In our tests of HSE06 on 15 magnetic insulators, beside four in which it gave no value or didn't finish, the electronic permittivity was typically 6% from the measured one, and no crystal's mean error was much over 10%, except in two compounds of Eu, whose values were 20 and 51% too high."}, "notes": ["The indices and the reflectance, at normal incidence, hold well below the gap and above the vibrations, and the polarisability is by Clausius and Mossotti's relation. A single permittivity is a mean over directions, and the single index and the reflectance follow from the mean electronic permittivity. The principal indices are listed lowest first, and the birefringence is their spread.", "Tensors have x along a and y in the plane of a and b, and a Born tensor is that of the atom at its site's listed position, with a row for each direction of the field. An element's sites are numbered in the structure's order.", "The structure's stability wasn't tested in HSE06.", "The remaining notes are on the crystal's structure and ground state.", "In our tests on oxides, the gap in r²SCAN with a U missed measured ones by 0.5 eV on average, and was about as often too wide as too narrow.", "r²SCAN+U can choose the wrong magnetic order, or give one to a crystal that really has none.", "With a U, an order of the d orbitals can distort a crystal far more than it really does."], "caution": "The crystal's structure or ground state is in some doubt; see the notes after the results.", "structure": {"cell": {"a": 4.809, "b": 8.278, "c": 4.603, "beta": 90.14}, "sites": [["Fe", "2a", 0, 0, 0], ["As", "4h", 0, 0.3331, 0.5], ["O", "4i", 0.3658, 0, 0.2795], ["O", "8j", 0.1831, 0.1822, 0.7195]], "relaxed_in": "r²SCAN+U (U = 2.5 eV on Fe)", "starting_structure": "a calculated one, made by putting other elements into a structure from the Materials Project or the Crystallography Open Database and relaxing it with the learned potential PET-OMat"}, "values": {"electronic_permittivity": 3.75, "refractive_index": 1.94, "principal_refractive_indices": [1.835, 1.985, 1.987], "birefringence": 0.152, "reflectance_below_the_gap": 0.102, "electronic_polarisability_Å3_per_formula_unit": 10.5, "electronic_permittivity_tensor": [[3.95, 0, 0.05], [0, 3.94, 0], [0.05, 0, 3.37]], "born_charges_e": [{"site": "Fe", "mean": 2.56, "tensor": [[2.34, 0, -0.12], [0, 2.46, 0], [-0.11, 0, 2.89]]}, {"site": "As", "mean": 4.4, "tensor": [[5.02, 0, 0], [0, 4.99, 0], [-0.02, 0, 3.19]]}, {"site": "O1", "mean": -1.86, "tensor": [[-1.73, 0, -0.41], [0, -2.31, 0], [-0.46, 0, -1.54]]}, {"site": "O2", "mean": -1.91, "tensor": [[-2.23, 0.26, 0.24], [0.27, -1.95, 0.39], [0.27, 0.44, -1.55]]}]}, "ground_state": {"method": "r²SCAN+U", "program": "dft", "energy_above_hull_meV_per_atom": 0, "magnetic_order": "antiferromagnetic"}, "notes_on_the_results": {"notes": ["The remaining notes are on the crystal's structure and ground state.", "The crystal's structure is within 0.1 Å of space group P-31m.", "The crystal's relaxation began in space group P-31m with 9 atoms in the primitive cell, and didn't keep that symmetry.", "Learned potentials relaxed some other structures of this formula and put them higher, and DFT didn't calculate them, so one may still be lower."]}, "run_times": {"this_property": ["HSE06 single point (18 atoms, 24 k-points, spin-polarised): 2.4 min on 16 vCPUs (AMD EPYC).", "HSE06 DFPT permittivity and Born charges with their ground state (18 atoms, 24 k-points, further k-points of its own for the field's response, spin-polarised): 5.2 min on 16 vCPUs (AMD EPYC).", "Together these used 2.0 vCPU-hours."]}}